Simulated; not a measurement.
{"formula": "CsZn2(BO3)Cl2", "space_group": "R32", "property": "second-order optical susceptibility", "method": {"name": "r²SCAN perturbation theory to third order, for the electrons at low frequency with the ions held", "program": "The DFT code, with our own scripts for the figures over directions", "known_error": "In our tests on 17 crystals with gaps over 1.5 eV in r²SCAN, a main entry was typically 15% from the one measured with infrared light and at worst 3 times it, in NaNO₂, and small entries were far rougher."}, "notes": ["The response has local fields but no excitons, and keeps r²SCAN's own gap, which is about 4.5 eV on its k-mesh, though a mesh can miss the band edges.", "d is half of χ⁽²⁾, in Voigt's notation with x along a and z along c. Symmetry, and Kleinman's at low frequency, gives the entries that aren't listed, and all change sign in the inverted crystal.", "A powder's d is Kurtz and Perry's root mean square over orientations, which ignores phase matching. The largest d is a size, without its sign.", "Miller's ratio is the powder's d over the cube of the mean linear susceptibility.", "r²SCAN can make the gap of an oxide of Zn far too narrow and the electrons' response too large, as in our tests it made ZnO's d₃₃ three times what Zu et al. (arXiv:2304.14532) measured.", "The remaining notes are on the crystal's structure and ground state.", "The gap in r²SCAN is typically 20 to 30% too narrow, by our tests."], "structure": {"cell": {"a": 4.992, "c": 28.923}, "sites": [["Cs", "3a", 0, 0, 0], ["Zn", "6c", 0, 0, 0.1905], ["B", "3b", 0, 0, 0.5], ["O", "9e", 0.2755, 0, 0.5], ["Cl", "6c", 0, 0, 0.2687]], "relaxed_in": "r²SCAN", "starting_structure": "a calculated one from the Open Quantum Materials Database"}, "values": {"powder_d_pm_per_V": 0.42, "largest_d_with_pump_and_harmonic_polarised_alike_pm_per_V": 0.6, "light_polarised_for_that_d": "along a", "d_pm_per_V": {"d11": 0.6}, "refractive_indices_for_light_polarised": {"across c": 1.555, "along c": 1.558}, "miller_ratio_pm_per_V": 0.145}, "ground_state": {"method": "r²SCAN", "program": "dft", "energy_above_hull_meV_per_atom": 11, "magnetic_order": "none"}, "run_times": {"this_property": ["r²SCAN DFPT Raman tensors and χ⁽²⁾ with their ground state (9 atoms, 16 k-points, 108-point k-mesh for the density and further k-points of its own for the field's response): 53 s on 16 vCPUs (Intel Xeon)."]}}